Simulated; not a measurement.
{"formula": "Ca5Sn2Sb", "space_group": "I4/mcm", "property": "electric field gradients and quadrupole couplings", "method": {"name": "r²SCAN", "program": "dft", "known_error": "In our tests on 74 crystals, none a known magnet or with a U, 83 quadrupole couplings lay typically 10% from the measured ones, but small ones can be far off, and in four salts with nearly degenerate d orbitals Fe's Mössbauer splittings were mostly 1.6 to 3 times too large."}, "notes": ["The gradients are for atoms at rest. Vzz is the tensor's principal value of largest size. A coupling is the size of eQVzz/h, for the isotope's tabulated quadrupole moment Q (Stone, IAEA, INDC(NDS)-0833, 2021). A site's number counts its element's sites in the structure's order.", "Spin–orbit coupling is left out, which can move the gradients at and beside Sn and Sb. In our tests it moved some heavy elements' by next to nothing, and Bi's in Bi₂Se₃ by over half.", "The gradients are those of the magnetic state, whose order, uneven filling of the orbitals or slight distortion can give a site a gradient or an asymmetry that the structure's symmetry forbids. Where it makes a site's atoms differ, the largest is given. An NQR line leaves out the hyperfine field of that order, which would split it.", "The remaining notes are on the crystal's structure and ground state.", "r²SCAN can choose the wrong magnetic order, or give one to a crystal that really has none."], "caution": "The crystal's structure or ground state is in some doubt; see the notes after the results.", "structure": {"cell": {"a": 8.151, "c": 15.023}, "sites": [["Ca", "4c", 0, 0, 0], ["Ca", "16l", 0.168, 0.668, 0.1454], ["Sn", "8h", 0.3731, 0.8731, 0], ["Sb", "4a", 0, 0, 0.25]], "relaxed_in": "r²SCAN", "starting_structure": "a calculated one from the Alexandria database"}, "values": {"sites": {"Ca1": {"Vzz_1e21_V_per_m2": 4.77, "asymmetry": 0.0, "isotope": "43Ca", "quadrupole_coupling_size_MHz": 4.71, "highest_NQR_line_MHz": 1.01}, "Ca2": {"Vzz_1e21_V_per_m2": 0.58, "asymmetry": 0.17, "isotope": "43Ca", "quadrupole_coupling_size_MHz": 0.573, "highest_NQR_line_MHz": 0.122}, "Sn": {"Vzz_1e21_V_per_m2": 21.2, "asymmetry": 0.28}, "Sb": {"Vzz_1e21_V_per_m2": 0.32, "asymmetry": 0.0, "Vzz_axis": "along c (towards a neighbouring Ca)", "isotope": "121Sb", "quadrupole_coupling_size_MHz": 4.22, "highest_NQR_line_MHz": 1.27}}}, "ground_state": {"method": "r²SCAN", "program": "dft", "energy_above_hull_meV_per_atom": 10, "magnetic_order": "antiferromagnetic"}, "notes_on_the_results": {"notes": ["By Löwdin's projections, Sb's p orbital along the axis of Vzz holds 1.42 electrons, and the two across it 1.42 each on average. These counts move charge from anions to cations, so they compare only between sites with like neighbours, and to about 0.03 electron. In our tests an imbalance of under 0.2 electron followed the gradient poorly.", "The remaining notes are on the crystal's structure and ground state.", "The ground state's band edges weren't searched for again with spin–orbit coupling, so its gap with that may be too wide.", "In r²SCAN, a gap as narrow as this crystal's is often half the real one, or less."]}, "run_times": {"this_property": ["r²SCAN single point with electric field gradients (32 atoms, 100 k-points, spin-polarised): 72 s on 16 vCPUs (AMD EPYC).", "r²SCAN single point (32 atoms, 100 k-points, spin-polarised): 1.8 min on 16 vCPUs (AMD EPYC).", "Together these used 48 vCPU-minutes."]}}